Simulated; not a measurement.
{"material": "monolayer HfS₂ on Tl(10-10)", "family": "contacts to monolayer semiconductors", "design": {"channel": "HfS2", "contact": "Tl", "face": "(10-10)"}, "system": "monolayer HfS₂ on Tl(10-10)", "channel": "HfS₂", "contact": "Tl", "contact_structure": "hcp", "contact_face": "(10-10)", "method": "One unstrained sheet on a slab of the contact, relaxed in r²SCAN+rVV10 by our DFT code, with 0.1 eV of Gaussian smearing, from a structure that the learned potential PET-MAD had chosen and relaxed. The free sheet's HSE06 band edges, with spin–orbit shifts from r²SCAN in VASP, are placed by the electrostatic potential at the sheet's innermost atoms. The values are the cells' weighted mean.", "check_against_measurements": {"summary": "Against published spectra of 18 monolayers on clean conductors (such as those of Bruix et al.), hole barriers were 0.20 eV off (root mean square, and 0.64 at worst), and the change from one channel to another 0.13 eV off, while three monolayer transistors' electron barriers (Xing et al. and Liu et al.) were 0.16 to 0.63 eV under the calculated ones. The change from one contact to another is much less sure: in those spectra it was 0.23 eV off, no better than predicting no change (0.20), and in devices, mostly of thicker flakes that were calculated as one sheet, it was 0.34 eV off against 0.42, a gain that rests on one laboratory's series, with only 5 of 14 large calculated changes measured at half their size or more. One more measured contact gave no result, as its relaxation didn't settle. A later comparison, with one spectrum each of MoSSe, WSSe, PtTe₂, phosphorene, arsenene and PbI₂ (such as that of Sakano et al.), was worse: their hole barriers were 0.38 eV off (0.73 for phosphorene), and a change of channel 0.41 eV, against 0.73 for predicting none. Beyond those, only the dichalcogenides of Mo and W, PtSe₂, InSe and GaSe were compared. The other properties, the metallic compounds and most of the other contacts weren't.", "properties": {"electron barrier": {"bar": "missed, with an error of 0.23 eV in a change of contact in spectra, against 0.20 for predicting no change, though it met the bar in devices and, over all the spectra, for a change of channel", "least_change_taken_as_resolved": "0.45 eV"}, "hole barrier": {"bar": "missed, with an error of 0.23 eV in a change of contact in spectra, against 0.20 for predicting no change, though it met the bar in devices and, over all the spectra, for a change of channel", "least_change_taken_as_resolved": "0.45 eV"}}, "failed": {"a barrier's change between two contacts, against spectra": "an error in a change of 0.23 eV, against a bar of 0.40 and 0.20 for predicting no change, though it beat that against devices"}}, "limits": "This is an ideal, clean and static contact to an undoped sheet, unlike a metal that is evaporated straight onto one. The free sheet's edges are moved rigidly, which leaves out the contact's screening of the gap and the mixing of their states. Barriers read from transistors can be far lower. Only pure Fe, Co and Ni have spin, and no charge density wave is looked for, though a contact's free top layer can relax into one. The sheet can shift one thin slab's work function by up to about 0.3 eV.", "definitions": "The electron barrier is the sheet's conduction edge less the Fermi level, and the hole barrier the Fermi level less its valence edge. The spacing is between the two facing planes of atoms. The work of separation parts the two without letting either relax.", "free_sheet": {"structure": "1T", "lattice_A": [3.633, 3.633], "ionisation_energy_eV": 6.946, "electron_affinity_eV": 4.893}, "values": {"electron_barrier_eV": 0.238, "hole_barrier_eV": 1.815, "work_function_of_slab_underside_eV": 3.677, "vacuum_level_change_on_adding_sheet_eV": 1.382, "rigid_work_of_separation_J_per_m2": 0.485, "spacing_between_outer_planes_A": 2.796}, "cells": [{"contact_thickness": "6 planes", "contact_strains": [0.0098, -0.0146], "area_A2": 228.64, "weight": 0.5, "values": {"electron_barrier_eV": 0.243, "hole_barrier_eV": 1.81, "work_function_of_slab_underside_eV": 3.703, "vacuum_level_change_on_adding_sheet_eV": 1.357, "rigid_work_of_separation_J_per_m2": 0.485, "spacing_between_outer_planes_A": 2.789}, "largest_force_eV_per_A": 0.037, "structure_from_learned_potential": {"cell_A": [[-3.633, 12.586, 0.0], [-18.166, 0.0, 0.0], [0.0, 0.0, 26.448]], "symbols": ["Hf", "S", "S", "Hf", "S", "S", "Hf", "S", "S", "Hf", "S", "S", "Hf", "S", "S", "Hf", "S", "S", "Hf", "S", "S", "Hf", "S", "S", "Hf", "S", "S", "Hf", "S", "S", "Hf", "S", "S", "Hf", "S", "S", "Hf", "S", "S", "Hf", "S", "S", "Hf", "S", "S", "Hf", "S", "S", "Hf", "S", "S", "Hf", "S", "S", "Hf", "S", "S", "Hf", "S", "S", "Tl", "Tl", "Tl", "Tl", "Tl", "Tl", "Tl", "Tl", "Tl", "Tl", "Tl", "Tl", "Tl", "Tl", "Tl", "Tl", "Tl", "Tl", "Tl", "Tl", "Tl", "Tl", "Tl", "Tl", "Tl", "Tl", "Tl", "Tl", "Tl", "Tl", "Tl", "Tl", "Tl", "Tl", "Tl", "Tl", "Tl", "Tl", "Tl", "Tl", "Tl", "Tl", "Tl", "Tl", "Tl", "Tl", "Tl", "Tl", "Tl", "Tl", "Tl", "Tl", "Tl", "Tl", "Tl", "Tl", "Tl", "Tl", "Tl", "Tl", "Tl", "Tl", "Tl", "Tl", "Tl", "Tl", "Tl", "Tl", "Tl", "Tl", "Tl", "Tl"], "positions_A": [[-15.011, 0.516, 18.006], [-15.017, 2.611, 19.43], [-13.196, 1.549, 16.528], [-16.838, 3.648, 18.002], [-16.828, 5.751, 19.42], [-15.017, 4.7, 16.536], [-18.644, 6.804, 18.005], [-18.654, 8.888, 19.445], [-16.838, 7.857, 16.529], [-20.475, 9.943, 18.023], [-20.459, 12.045, 19.441], [-18.648, 10.986, 16.571], [-11.389, 0.516, 18.017], [-11.382, 2.612, 19.435], [-9.563, 1.546, 16.544], [-13.194, 3.643, 18.002], [-13.206, 5.749, 19.418], [-11.381, 4.697, 16.534], [-15.019, 6.811, 17.99], [-15.012, 8.887, 19.443], [-13.196, 7.857, 16.529], [-16.834, 9.936, 18.032], [-16.836, 12.048, 19.44], [-15.018, 10.992, 16.575], [-7.756, 0.505, 18.021], [-7.75, 2.608, 19.433], [-5.927, 1.549, 16.564], [-9.557, 3.653, 18.004], [-9.574, 5.745, 19.434], [-7.748, 4.705, 16.532], [-11.393, 6.8, 18.004], [-11.378, 8.89, 19.44], [-9.569, 7.851, 16.558], [-13.192, 9.941, 18.025], [-13.202, 12.043, 19.442], [-11.383, 10.995, 16.553], [-4.114, 0.498, 18.026], [-4.117, 2.61, 19.433], [-2.295, 1.55, 16.562], [-5.932, 3.665, 18.004], [-5.932, 5.749, 19.443], [-4.117, 4.704, 16.529], [-7.755, 6.791, 18.024], [-7.749, 8.898, 19.44], [-5.944, 7.849, 16.563], [-9.56, 9.954, 18.019], [-9.569, 12.045, 19.448], [-7.751, 10.996, 16.539], [-0.473, 0.504, 18.02], [-0.481, 2.609, 19.431], [1.333, 1.548, 16.534], [-2.307, 3.661, 18.008], [-2.296, 5.752, 19.435], [-0.487, 4.705, 16.534], [-4.114, 6.793, 18.015], [-4.123, 8.892, 19.438], [-2.308, 7.851, 16.546], [-5.939, 9.958, 18.013], [-5.928, 12.045, 19.448], [-4.114, 10.991, 16.548], [0.073, 0.047, 13.802], [-20.002, 6.276, 13.771], [-3.336, 0.994, 13.714], [-5.116, 7.366, 13.661], [-6.67, 2.09, 13.662], [-8.45, 8.459, 13.722], [-9.952, 3.194, 13.787], [-11.857, 9.407, 13.796], [-13.276, 4.256, 13.775], [-15.153, 10.468, 13.618], [-16.699, 5.215, 13.766], [-18.428, 11.588, 13.624], [-2.695, 9.475, 13.027], [-0.926, 3.112, 12.968], [-5.996, 10.519, 13.008], [-4.234, 4.169, 13.11], [-9.428, 11.526, 13.009], [-7.542, 5.283, 13.092], [-12.728, 12.577, 13.045], [-10.861, 6.34, 12.965], [-12.364, 1.1, 13.103], [-14.275, 7.312, 12.995], [-15.685, 2.152, 12.989], [-17.59, 8.377, 13.113], [-20.134, 12.062, 10.662], [-18.318, 5.768, 10.662], [-1.665, 0.524, 10.662], [-3.482, 6.817, 10.662], [-4.996, 1.573, 10.662], [-6.812, 7.866, 10.662], [-8.326, 2.622, 10.662], [-10.143, 8.915, 10.662], [-11.657, 3.671, 10.662], [-13.473, 9.964, 10.662], [-14.987, 4.72, 10.662], [-16.804, 11.013, 10.662], [-19.226, 8.915, 10.038], [-17.409, 2.622, 10.038], [-4.39, 9.964, 10.038], [-2.574, 3.671, 10.038], [-7.721, 11.013, 10.038], [-5.904, 4.72, 10.038], [-11.051, 12.062, 10.038], [-9.234, 5.768, 10.038], [-10.748, 0.524, 10.038], [-12.565, 6.817, 10.038], [-14.079, 1.573, 10.038], [-15.895, 7.866, 10.038], [-18.469, 11.537, 7.726], [-16.652, 5.244, 7.726], [-21.799, 12.586, 7.726], [-19.983, 6.293, 7.726], [-3.33, 1.049, 7.726], [-5.147, 7.342, 7.726], [-6.661, 2.098, 7.726], [-8.478, 8.391, 7.726], [-9.991, 3.146, 7.726], [-11.808, 9.439, 7.726], [-13.322, 4.195, 7.726], [-15.138, 10.488, 7.726], [-17.561, 8.391, 7.0], [-15.744, 2.098, 7.0], [-20.891, 9.439, 7.0], [-19.074, 3.146, 7.0], [-6.055, 10.488, 7.0], [-4.239, 4.195, 7.0], [-9.386, 11.537, 7.0], [-7.569, 5.244, 7.0], [-12.716, 12.586, 7.0], [-10.9, 6.293, 7.0], [-12.414, 1.049, 7.0], [-14.23, 7.342, 7.0]]}, "structure_after_dft": {"cell_A": [[-3.633, 12.586, 0.0], [-18.166, 0.0, 0.0], [0.0, 0.0, 26.448]], "symbols": ["Hf", "S", "S", "Hf", "S", "S", "Hf", "S", "S", "Hf", "S", "S", "Hf", "S", "S", "Hf", "S", "S", "Hf", "S", "S", "Hf", "S", "S", "Hf", "S", "S", "Hf", "S", "S", "Hf", "S", "S", "Hf", "S", "S", "Hf", "S", "S", "Hf", "S", "S", "Hf", "S", "S", "Hf", "S", "S", "Hf", "S", "S", "Hf", "S", "S", "Hf", "S", "S", "Hf", "S", "S", "Tl", "Tl", "Tl", "Tl", "Tl", "Tl", "Tl", "Tl", "Tl", "Tl", "Tl", "Tl", "Tl", "Tl", "Tl", "Tl", "Tl", "Tl", "Tl", "Tl", "Tl", "Tl", "Tl", "Tl", "Tl", "Tl", "Tl", "Tl", "Tl", "Tl", "Tl", "Tl", "Tl", "Tl", "Tl", "Tl", "Tl", "Tl", "Tl", "Tl", "Tl", "Tl", "Tl", "Tl", "Tl", "Tl", "Tl", "Tl", "Tl", "Tl", "Tl", "Tl", "Tl", "Tl", "Tl", "Tl", "Tl", "Tl", "Tl", "Tl", "Tl", "Tl", "Tl", "Tl", "Tl", "Tl", "Tl", "Tl", "Tl", "Tl", "Tl", "Tl"], "positions_A": [[-15.007, 0.515, 17.989], [-15.016, 2.61, 19.413], [-13.195, 1.557, 16.501], [-16.837, 3.648, 17.988], [-16.827, 5.748, 19.415], [-15.019, 4.708, 16.514], [-18.643, 6.803, 18.004], [-18.654, 8.895, 19.428], [-16.839, 7.854, 16.513], [-20.477, 9.948, 18.0], [-20.458, 12.046, 19.423], [-18.643, 10.987, 16.54], [-11.385, 0.52, 17.988], [-11.382, 2.609, 19.42], [-9.56, 1.553, 16.514], [-13.192, 3.648, 17.993], [-13.202, 5.75, 19.414], [-11.384, 4.702, 16.512], [-15.018, 6.803, 17.982], [-15.013, 8.887, 19.43], [-13.197, 7.858, 16.512], [-16.833, 9.94, 18.017], [-16.828, 12.052, 19.421], [-15.012, 10.99, 16.549], [-7.75, 0.51, 17.996], [-7.743, 2.609, 19.414], [-5.924, 1.551, 16.525], [-9.557, 3.657, 17.994], [-9.573, 5.749, 19.418], [-7.753, 4.703, 16.504], [-11.396, 6.796, 17.986], [-11.374, 8.888, 19.426], [-9.568, 7.853, 16.525], [-13.191, 9.944, 18.021], [-13.197, 12.053, 19.42], [-11.381, 10.991, 16.529], [-4.107, 0.5, 18.001], [-4.113, 2.611, 19.407], [-2.288, 1.552, 16.525], [-5.928, 3.662, 17.977], [-5.936, 5.746, 19.418], [-4.115, 4.713, 16.5], [-7.758, 6.79, 18.0], [-7.744, 8.895, 19.422], [-5.941, 7.85, 16.533], [-9.558, 9.949, 18.004], [-9.561, 12.048, 19.421], [-7.75, 10.996, 16.509], [-0.472, 0.507, 18.004], [-0.484, 2.612, 19.411], [1.338, 1.553, 16.511], [-2.306, 3.659, 17.977], [-2.299, 5.744, 19.421], [-0.482, 4.714, 16.508], [-4.113, 6.797, 18.007], [-4.12, 8.899, 19.423], [-2.306, 7.847, 16.525], [-5.937, 9.953, 17.988], [-5.927, 12.043, 19.425], [-4.11, 10.992, 16.517], [0.042, 0.066, 13.818], [-19.997, 6.262, 13.787], [-3.373, 0.973, 13.709], [-5.1, 7.352, 13.668], [-6.695, 2.105, 13.66], [-8.441, 8.475, 13.696], [-9.935, 3.188, 13.818], [-11.85, 9.388, 13.799], [-13.268, 4.214, 13.78], [-15.165, 10.445, 13.631], [-16.682, 5.216, 13.751], [-18.445, 11.614, 13.632], [-2.694, 9.475, 13.005], [-0.937, 3.118, 12.948], [-5.99, 10.51, 12.986], [-4.232, 4.156, 13.044], [-9.454, 11.529, 12.973], [-7.536, 5.294, 13.029], [-12.733, 12.554, 12.998], [-10.856, 6.318, 12.949], [-12.343, 1.078, 13.046], [-14.262, 7.298, 12.981], [-15.697, 2.15, 12.961], [-17.603, 8.378, 13.042], [-20.134, 12.062, 10.761], [-18.318, 5.768, 10.761], [-1.665, 0.524, 10.761], [-3.482, 6.817, 10.761], [-4.996, 1.573, 10.761], [-6.812, 7.866, 10.761], [-8.326, 2.622, 10.761], [-10.143, 8.915, 10.761], [-11.657, 3.671, 10.761], [-13.473, 9.964, 10.761], [-14.987, 4.72, 10.761], [-16.804, 11.013, 10.761], [-19.226, 8.915, 9.975], [-17.409, 2.622, 9.975], [-4.39, 9.964, 9.975], [-2.574, 3.671, 9.975], [-7.721, 11.013, 9.975], [-5.904, 4.72, 9.975], [-11.051, 12.062, 9.975], [-9.234, 5.768, 9.975], [-10.748, 0.524, 9.975], [-12.565, 6.817, 9.975], [-14.079, 1.573, 9.975], [-15.895, 7.866, 9.975], [-18.469, 11.537, 7.805], [-16.652, 5.244, 7.805], [-21.799, 12.586, 7.805], [-19.983, 6.293, 7.805], [-3.33, 1.049, 7.805], [-5.147, 7.342, 7.805], [-6.661, 2.098, 7.805], [-8.478, 8.391, 7.805], [-9.991, 3.146, 7.805], [-11.808, 9.439, 7.805], [-13.322, 4.195, 7.805], [-15.138, 10.488, 7.805], [-17.561, 8.391, 7.026], [-15.744, 2.098, 7.026], [-20.891, 9.439, 7.026], [-19.074, 3.146, 7.026], [-6.055, 10.488, 7.026], [-4.239, 4.195, 7.026], [-9.386, 11.537, 7.026], [-7.569, 5.244, 7.026], [-12.716, 12.586, 7.026], [-10.9, 6.293, 7.026], [-12.414, 1.049, 7.026], [-14.23, 7.342, 7.026]]}}, {"contact_thickness": "8 planes", "contact_strains": [0.0098, -0.0146], "area_A2": 228.64, "weight": 0.5, "values": {"electron_barrier_eV": 0.233, "hole_barrier_eV": 1.82, "work_function_of_slab_underside_eV": 3.651, "vacuum_level_change_on_adding_sheet_eV": 1.406, "rigid_work_of_separation_J_per_m2": 0.485, "spacing_between_outer_planes_A": 2.804}, "largest_force_eV_per_A": 0.038, "structure_from_learned_potential": {"cell_A": [[-3.633, 12.586, 0.0], [-18.166, 0.0, 0.0], [0.0, 0.0, 29.628]], "symbols": ["Hf", "S", "S", "Hf", "S", "S", "Hf", "S", "S", "Hf", "S", "S", "Hf", "S", "S", "Hf", "S", "S", "Hf", "S", "S", "Hf", "S", "S", "Hf", "S", "S", "Hf", "S", "S", "Hf", "S", "S", "Hf", "S", "S", "Hf", "S", "S", "Hf", "S", "S", "Hf", "S", "S", "Hf", "S", "S", "Hf", "S", "S", "Hf", "S", "S", "Hf", "S", "S", "Hf", "S", "S", "Tl", "Tl", "Tl", "Tl", "Tl", "Tl", "Tl", "Tl", "Tl", "Tl", "Tl", "Tl", "Tl", "Tl", "Tl", "Tl", "Tl", "Tl", "Tl", "Tl", "Tl", "Tl", "Tl", "Tl", "Tl", "Tl", "Tl", "Tl", "Tl", "Tl", "Tl", "Tl", "Tl", "Tl", "Tl", "Tl", "Tl", "Tl", "Tl", "Tl", "Tl", "Tl", "Tl", "Tl", "Tl", "Tl", "Tl", "Tl", "Tl", "Tl", "Tl", "Tl", "Tl", "Tl", "Tl", "Tl", "Tl", "Tl", "Tl", "Tl", "Tl", "Tl", "Tl", "Tl", "Tl", "Tl", "Tl", "Tl", "Tl", "Tl", "Tl", "Tl", "Tl", "Tl", "Tl", "Tl", "Tl", "Tl", "Tl", "Tl", "Tl", "Tl", "Tl", "Tl", "Tl", "Tl", "Tl", "Tl", "Tl", "Tl", "Tl", "Tl", "Tl", "Tl", "Tl", "Tl"], "positions_A": [[-15.011, 0.525, 21.184], [-15.017, 2.619, 22.607], [-13.194, 1.555, 19.7], [-16.84, 3.656, 21.181], [-16.832, 5.76, 22.596], [-15.02, 4.708, 19.715], [-18.648, 6.811, 21.179], [-18.657, 8.894, 22.621], [-16.842, 7.866, 19.701], [-20.478, 9.951, 21.2], [-20.46, 12.053, 22.617], [-18.649, 10.994, 19.75], [-11.39, 0.523, 21.194], [-11.383, 2.62, 22.61], [-9.563, 1.55, 19.72], [-13.195, 3.651, 21.178], [-13.209, 5.756, 22.594], [-11.383, 4.707, 19.709], [-15.022, 6.819, 21.166], [-15.014, 8.893, 22.62], [-13.2, 7.863, 19.703], [-16.836, 9.944, 21.211], [-16.837, 12.056, 22.617], [-15.02, 10.999, 19.753], [-7.757, 0.512, 21.202], [-7.753, 2.619, 22.608], [-5.929, 1.555, 19.744], [-9.558, 3.661, 21.176], [-9.576, 5.75, 22.609], [-7.748, 4.715, 19.703], [-11.396, 6.807, 21.182], [-11.381, 8.897, 22.618], [-9.571, 7.859, 19.737], [-13.193, 9.948, 21.202], [-13.205, 12.049, 22.621], [-11.384, 11.004, 19.731], [-4.115, 0.506, 21.206], [-4.12, 2.619, 22.611], [-2.297, 1.558, 19.741], [-5.934, 3.672, 21.179], [-5.932, 5.756, 22.618], [-4.118, 4.709, 19.702], [-7.757, 6.8, 21.202], [-7.75, 8.906, 22.618], [-5.948, 7.858, 19.741], [-9.562, 9.962, 21.198], [-9.57, 12.052, 22.628], [-7.754, 11.005, 19.716], [-0.473, 0.511, 21.196], [-0.482, 2.616, 22.609], [1.334, 1.558, 19.709], [-2.308, 3.668, 21.187], [-2.299, 5.76, 22.61], [-0.489, 4.71, 19.711], [-4.116, 6.8, 21.188], [-4.125, 8.898, 22.614], [-2.31, 7.86, 19.719], [-5.941, 9.967, 21.191], [-5.928, 12.053, 22.626], [-4.117, 10.998, 19.724], [0.074, 0.047, 16.992], [-19.986, 6.276, 16.96], [-3.332, 1.002, 16.901], [-5.105, 7.371, 16.852], [-6.662, 2.079, 16.849], [-8.44, 8.447, 16.916], [-9.949, 3.191, 16.975], [-11.846, 9.404, 16.992], [-13.274, 4.27, 16.955], [-15.146, 10.488, 16.807], [-16.686, 5.192, 16.952], [-18.426, 11.571, 16.817], [-2.679, 9.466, 16.203], [-0.921, 3.112, 16.124], [-5.988, 10.518, 16.183], [-4.226, 4.175, 16.334], [-9.413, 11.518, 16.181], [-7.524, 5.268, 16.306], [-12.72, 12.578, 16.229], [-10.842, 6.333, 16.127], [-12.373, 1.107, 16.32], [-14.268, 7.326, 16.172], [-15.673, 2.134, 16.156], [-17.56, 8.365, 16.337], [-20.134, 12.062, 13.875], [-18.318, 5.768, 13.875], [-1.665, 0.524, 13.875], [-3.482, 6.817, 13.875], [-4.996, 1.573, 13.875], [-6.812, 7.866, 13.875], [-8.326, 2.622, 13.875], [-10.143, 8.915, 13.875], [-11.657, 3.671, 13.875], [-13.473, 9.964, 13.875], [-14.987, 4.72, 13.875], [-16.804, 11.013, 13.875], [-19.226, 8.915, 13.12], [-17.409, 2.622, 13.12], [-4.39, 9.964, 13.12], [-2.574, 3.671, 13.12], [-7.721, 11.013, 13.12], [-5.904, 4.72, 13.12], [-11.051, 12.062, 13.12], [-9.234, 5.768, 13.12], [-10.748, 0.524, 13.12], [-12.565, 6.817, 13.12], [-14.079, 1.573, 13.12], [-15.895, 7.866, 13.12], [-18.469, 11.537, 10.92], [-16.652, 5.244, 10.92], [-21.799, 12.586, 10.92], [-19.983, 6.293, 10.92], [-3.33, 1.049, 10.92], [-5.147, 7.342, 10.92], [-6.661, 2.098, 10.92], [-8.478, 8.391, 10.92], [-9.991, 3.146, 10.92], [-11.808, 9.439, 10.92], [-13.322, 4.195, 10.92], [-15.138, 10.488, 10.92], [-17.561, 8.391, 10.08], [-15.744, 2.098, 10.08], [-20.891, 9.439, 10.08], [-19.074, 3.146, 10.08], [-6.055, 10.488, 10.08], [-4.239, 4.195, 10.08], [-9.386, 11.537, 10.08], [-7.569, 5.244, 10.08], [-12.716, 12.586, 10.08], [-10.9, 6.293, 10.08], [-12.414, 1.049, 10.08], [-14.23, 7.342, 10.08], [-16.804, 11.013, 7.909], [-14.987, 4.72, 7.909], [-20.134, 12.062, 7.909], [-18.318, 5.768, 7.909], [-1.665, 0.524, 7.909], [-3.482, 6.817, 7.909], [-4.996, 1.573, 7.909], [-6.812, 7.866, 7.909], [-8.326, 2.622, 7.909], [-10.143, 8.915, 7.909], [-11.657, 3.671, 7.909], [-13.473, 9.964, 7.909], [-15.895, 7.866, 7.0], [-14.079, 1.573, 7.0], [-19.226, 8.915, 7.0], [-17.409, 2.622, 7.0], [-4.39, 9.964, 7.0], [-2.574, 3.671, 7.0], [-7.721, 11.013, 7.0], [-5.904, 4.72, 7.0], [-11.051, 12.062, 7.0], [-9.234, 5.768, 7.0], [-10.748, 0.524, 7.0], [-12.565, 6.817, 7.0]]}, "structure_after_dft": {"cell_A": [[-3.633, 12.586, 0.0], [-18.166, 0.0, 0.0], [0.0, 0.0, 29.628]], "symbols": ["Hf", "S", "S", "Hf", "S", "S", "Hf", "S", "S", "Hf", "S", "S", "Hf", "S", "S", "Hf", "S", "S", "Hf", "S", "S", "Hf", "S", "S", "Hf", "S", "S", "Hf", "S", "S", "Hf", "S", "S", "Hf", "S", "S", "Hf", "S", "S", "Hf", "S", "S", "Hf", "S", "S", "Hf", "S", "S", "Hf", "S", "S", "Hf", "S", "S", "Hf", "S", "S", "Hf", "S", "S", "Tl", "Tl", "Tl", "Tl", "Tl", "Tl", "Tl", "Tl", "Tl", "Tl", "Tl", "Tl", "Tl", "Tl", "Tl", "Tl", "Tl", "Tl", "Tl", "Tl", "Tl", "Tl", "Tl", "Tl", "Tl", "Tl", "Tl", "Tl", "Tl", "Tl", "Tl", "Tl", "Tl", "Tl", "Tl", "Tl", "Tl", "Tl", "Tl", "Tl", "Tl", "Tl", "Tl", "Tl", "Tl", "Tl", "Tl", "Tl", "Tl", "Tl", "Tl", "Tl", "Tl", "Tl", "Tl", "Tl", "Tl", "Tl", "Tl", "Tl", "Tl", "Tl", "Tl", "Tl", "Tl", "Tl", "Tl", "Tl", "Tl", "Tl", "Tl", "Tl", "Tl", "Tl", "Tl", "Tl", "Tl", "Tl", "Tl", "Tl", "Tl", "Tl", "Tl", "Tl", "Tl", "Tl", "Tl", "Tl", "Tl", "Tl", "Tl", "Tl", "Tl", "Tl", "Tl", "Tl"], "positions_A": [[-15.009, 0.521, 21.174], [-15.018, 2.619, 22.594], [-13.196, 1.561, 19.681], [-16.836, 3.654, 21.166], [-16.831, 5.757, 22.592], [-15.02, 4.716, 19.696], [-18.645, 6.808, 21.178], [-18.655, 8.896, 22.615], [-16.842, 7.866, 19.689], [-20.479, 9.953, 21.194], [-20.458, 12.057, 22.614], [-18.649, 10.991, 19.736], [-11.385, 0.525, 21.176], [-11.382, 2.62, 22.601], [-9.561, 1.555, 19.698], [-13.193, 3.654, 21.172], [-13.208, 5.757, 22.596], [-11.387, 4.712, 19.69], [-15.02, 6.808, 21.16], [-15.016, 8.89, 22.616], [-13.199, 7.87, 19.693], [-16.834, 9.946, 21.208], [-16.831, 12.062, 22.61], [-15.014, 10.998, 19.745], [-7.751, 0.516, 21.188], [-7.745, 2.624, 22.596], [-5.923, 1.553, 19.72], [-9.56, 3.663, 21.17], [-9.576, 5.755, 22.601], [-7.756, 4.714, 19.678], [-11.4, 6.801, 21.171], [-11.377, 8.894, 22.617], [-9.575, 7.863, 19.715], [-13.192, 9.95, 21.212], [-13.199, 12.063, 22.614], [-11.384, 11.0, 19.719], [-4.106, 0.506, 21.196], [-4.114, 2.626, 22.593], [-2.288, 1.557, 19.714], [-5.929, 3.667, 21.155], [-5.938, 5.751, 22.599], [-4.116, 4.722, 19.674], [-7.76, 6.796, 21.185], [-7.748, 8.901, 22.614], [-5.948, 7.863, 19.725], [-9.56, 9.955, 21.195], [-9.564, 12.055, 22.614], [-7.752, 11.003, 19.698], [-0.472, 0.513, 21.193], [-0.484, 2.625, 22.595], [1.336, 1.558, 19.69], [-2.305, 3.664, 21.156], [-2.299, 5.753, 22.598], [-0.485, 4.719, 19.684], [-4.115, 6.804, 21.189], [-4.123, 8.903, 22.614], [-2.313, 7.861, 19.708], [-5.941, 9.958, 21.18], [-5.927, 12.051, 22.617], [-4.114, 10.998, 19.708], [0.004, 0.034, 16.964], [-19.975, 6.284, 16.94], [-3.366, 0.99, 16.892], [-5.103, 7.338, 16.858], [-6.678, 2.105, 16.843], [-8.444, 8.432, 16.881], [-9.955, 3.183, 16.96], [-11.826, 9.435, 16.946], [-13.287, 4.17, 16.952], [-15.148, 10.457, 16.822], [-16.651, 5.239, 16.918], [-18.455, 11.594, 16.817], [-2.706, 9.46, 16.102], [-0.923, 3.14, 16.078], [-6.024, 10.49, 16.08], [-4.218, 4.175, 16.148], [-9.414, 11.518, 16.071], [-7.546, 5.272, 16.126], [-12.724, 12.58, 16.089], [-10.888, 6.316, 16.073], [-12.372, 1.065, 16.132], [-14.211, 7.308, 16.103], [-15.744, 2.125, 16.084], [-17.564, 8.376, 16.118], [-20.134, 12.062, 13.924], [-18.318, 5.768, 13.924], [-1.665, 0.524, 13.924], [-3.482, 6.817, 13.924], [-4.996, 1.573, 13.924], [-6.812, 7.866, 13.924], [-8.326, 2.622, 13.924], [-10.143, 8.915, 13.924], [-11.657, 3.671, 13.924], [-13.473, 9.964, 13.924], [-14.987, 4.72, 13.924], [-16.804, 11.013, 13.924], [-19.226, 8.915, 13.043], [-17.409, 2.622, 13.043], [-4.39, 9.964, 13.043], [-2.574, 3.671, 13.043], [-7.721, 11.013, 13.043], [-5.904, 4.72, 13.043], [-11.051, 12.062, 13.043], [-9.234, 5.768, 13.043], [-10.748, 0.524, 13.043], [-12.565, 6.817, 13.043], [-14.079, 1.573, 13.043], [-15.895, 7.866, 13.043], [-18.469, 11.537, 10.965], [-16.652, 5.244, 10.965], [-21.799, 12.586, 10.965], [-19.983, 6.293, 10.965], [-3.33, 1.049, 10.965], [-5.147, 7.342, 10.965], [-6.661, 2.098, 10.965], [-8.478, 8.391, 10.965], [-9.991, 3.146, 10.965], [-11.808, 9.439, 10.965], [-13.322, 4.195, 10.965], [-15.138, 10.488, 10.965], [-17.561, 8.391, 10.068], [-15.744, 2.098, 10.068], [-20.891, 9.439, 10.068], [-19.074, 3.146, 10.068], [-6.055, 10.488, 10.068], [-4.239, 4.195, 10.068], [-9.386, 11.537, 10.068], [-7.569, 5.244, 10.068], [-12.716, 12.586, 10.068], [-10.9, 6.293, 10.068], [-12.414, 1.049, 10.068], [-14.23, 7.342, 10.068], [-16.804, 11.013, 7.992], [-14.987, 4.72, 7.992], [-20.134, 12.062, 7.992], [-18.318, 5.768, 7.992], [-1.665, 0.524, 7.992], [-3.482, 6.817, 7.992], [-4.996, 1.573, 7.992], [-6.812, 7.866, 7.992], [-8.326, 2.622, 7.992], [-10.143, 8.915, 7.992], [-11.657, 3.671, 7.992], [-13.473, 9.964, 7.992], [-15.895, 7.866, 7.111], [-14.079, 1.573, 7.111], [-19.226, 8.915, 7.111], [-17.409, 2.622, 7.111], [-4.39, 9.964, 7.111], [-2.574, 3.671, 7.111], [-7.721, 11.013, 7.111], [-5.904, 4.72, 7.111], [-11.051, 12.062, 7.111], [-9.234, 5.768, 7.111], [-10.748, 0.524, 7.111], [-12.565, 6.817, 7.111]]}}], "notes_on_the_results": {"notes": ["in the slab's own method the sheet's conduction edge lies at +0.05 eV from the Fermi level, so with 0.1 eV of smearing electrons enter that band and hold the Fermi level there; the electron barrier uses HSE06's edge with its spin–orbit shift, which lies at +0.19 eV from that one"]}, "run_times": ["starting structure from the learned potential PET-MAD, 2 runs (132 to 156 atoms): 61 to 65 s each on 16 vCPUs (AMD EPYC).", "r²SCAN+rVV10 relaxation in our DFT code, 2 runs (132 to 156 atoms): 314 to 937 s each on 60 vCPUs (AMD EPYC).", "r²SCAN+rVV10 single point in our DFT code, 2 runs (132 to 156 atoms): 136 to 367 s each on 60 vCPUs (AMD EPYC).", "r²SCAN+rVV10 single points on the whole and its two parts in our DFT code, 2 runs (132 to 156 atoms): 359 to 445 s each on 60 vCPUs (AMD EPYC)."]}